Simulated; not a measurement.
{"formula": "Ba2Pt2Sn", "space_group": "C2/c", "property": "Bader charges", "method": {"name": "r²SCAN, with Bader's analysis of the density", "program": "our DFT code", "known_error": "In our tests on over 100 crystals, our DFT code's and VASP's mean charges of an element differed by 0.01 e in the median, and by about 0.3 e at most, in perchlorates, where our DFT code's match a calculation with all the electrons."}, "notes": ["A Bader charge is not an oxidation state: in a salt it's usually smaller, and in an alloy it also counts how the atoms share the space.", "Our own script averages the atoms' charges, and gives any maximum of the density on a bond between two like atoms of a non-metal or metalloid to those atoms.", "Electrons between the atoms, as in an electride, count as an atom's unless the density has a maximum there.", "The values leave out spin–orbit coupling."], "structure": {"cell": {"a": 10.488, "b": 6.276, "c": 8.579, "beta": 102.95}, "sites": [["Ba", "8f", 0.1467, 0.1385, 0.1443], ["Pt", "8f", 0.1363, 0.3668, 0.4947], ["Sn", "4e", 0, 0.6207, 0.25]], "relaxed_in": "r²SCAN", "starting_structure": "a calculated one from the Alexandria database"}, "values": {"mean_charges_e": {"Ba": 1.22, "Pt": -1.16, "Sn": -0.13}, "mean_basin_volumes_Å3": {"Ba": 26.4, "Pt": 28.1, "Sn": 28.6}}, "ground_state": {"method": "r²SCAN", "program": "our DFT code", "energy_above_hull_meV_per_atom": 49, "magnetic_order": "none"}, "run_times": {"this_property": ["Our DFT code, r²SCAN single point with Bader charges (10 atoms, 320 k-points): 17 s on 16 vCPUs (AMD EPYC)."]}}